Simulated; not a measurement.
{"formula": "C16H14N2O10", "space_group": "P-1", "property": "Bader charges", "method": {"name": "r²SCAN+rVV10, with Bader's analysis of the density", "program": "our DFT code", "known_error": "In our tests on over 100 crystals, our DFT code's and VASP's mean charges of an element differed by 0.01 e in the median, and by about 0.3 e at most, in perchlorates, where our DFT code's match a calculation with all the electrons."}, "notes": ["Sites are numbered by element in the order of the structure's list, and are given only where an element's atoms differ by 0.05 e or more.", "A Bader charge is not an oxidation state: in a salt it's usually smaller, and in an alloy it also counts how the atoms share the space.", "Our own script averages the atoms' charges, and gives any maximum of the density on a bond between two like atoms of a non-metal or metalloid to those atoms.", "The remaining notes are on the crystal's structure and ground state.", "In a crystal of molecules, the gap in r²SCAN+rVV10 was typically 35 to 45% narrower than by G₀W₀ in our tests."], "structure": {"cell": {"a": 6.423, "b": 7.865, "c": 8.392, "alpha": 91.57, "beta": 104.65, "gamma": 105.62}, "sites": [["C", "2i", 0.0296, 0.2143, 0.3523], ["C", "2i", 0.072, 0.7434, 0.3483], ["C", "2i", 0.1295, 0.362, 0.629], ["C", "2i", 0.1403, 0.7312, 0.1913], ["C", "2i", 0.1789, 0.34, 0.4787], ["C", "2i", 0.1722, 0.888, 0.6272], ["C", "2i", 0.224, 0.8653, 0.4772], ["C", "2i", 0.279, 0.498, 0.765], ["H", "2i", 0.0703, 0.1983, 0.2361], ["H", "2i", 0.1959, 0.1735, -0.0242], ["H", "2i", 0.2905, 0.9855, 0.725], ["H", "2i", 0.3333, 0.4216, 0.4592], ["H", "2i", 0.2846, 0.6049, 0.0794], ["H", "2i", 0.2988, 0.0327, 0.0557], ["H", "2i", 0.5298, 0.7071, 0.829], ["O", "2i", 0.0938, 0.8224, 0.0787], ["O", "2i", 0.2628, 0.6229, 0.192], ["O", "2i", 0.2425, 0.4968, 0.9021], ["O", "2i", 0.3415, 0.1528, 0.0241], ["O", "2i", 0.4426, 0.6148, 0.7284], ["N", "2i", 0.4228, 0.9571, 0.4393]], "relaxed_in": "r²SCAN+rVV10", "starting_structure": "a measured one from the Crystallography Open Database"}, "values": {"mean_charges_e": {"C": 0.47, "H": 0.41, "O": -1.24, "N": -0.5}, "charges_of_unlike_sites_e": {"C1": 0.0, "C2": -0.03, "C3": 0.01, "C4": 1.75, "C5": -0.01, "C6": -0.01, "C7": 0.41, "C8": 1.69, "H1": 0.09, "H2": 0.63, "H3": 0.11, "H4": 0.11, "H5": 0.67, "H6": 0.63, "H7": 0.66}, "mean_basin_volumes_Å3": {"C": 8.7, "H": 3.7, "O": 17.3, "N": 14.2}}, "ground_state": {"method": "r²SCAN+rVV10", "program": "our DFT code", "energy_above_hull_meV_per_atom": 209, "magnetic_order": "none"}, "notes_on_the_results": {"notes": ["The remaining notes are on the crystal's structure and ground state.", "Its volume ends 9% smaller than in the measured structure from which it began. The calculation leaves out thermal and zero-point expansion."]}, "run_times": {"this_property": ["Our DFT code, r²SCAN+rVV10 single point with Bader charges (42 atoms, 112 k-points): 27 s on 16 vCPUs (Intel Xeon)."]}}